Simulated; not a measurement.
{"formula": "KBS4O12Cl4", "space_group": "Cc", "property": "second-order optical susceptibility", "method": {"name": "r²SCAN perturbation theory to third order, for the electrons at low frequency with the ions held", "program": "The DFT code, with our own scripts for the figures over directions", "known_error": "In our tests on 17 crystals with gaps over 1.5 eV in r²SCAN, a main entry was typically 15% from the one measured with infrared light and at worst 3 times it, in NaNO₂, and small entries were far rougher."}, "notes": ["The response has local fields but no excitons, and keeps r²SCAN's own gap, which is about 5.4 eV on its k-mesh, though a mesh can miss the band edges.", "d is half of χ⁽²⁾, in Voigt's notation with x along a, y along b and z normal to both. Symmetry, and Kleinman's at low frequency, gives the entries that aren't listed, and all change sign in the inverted crystal.", "A powder's d is Kurtz and Perry's root mean square over orientations, which ignores phase matching. The largest d is a size, without its sign.", "Miller's ratio is the powder's d over the cube of the mean linear susceptibility.", "The remaining notes are on the crystal's structure and ground state.", "The gap in r²SCAN is typically 20 to 30% too narrow, by our tests."], "caution": "Some of these results are doubtful; see the notes after them.", "structure": {"cell": {"a": 8.198, "b": 20.375, "c": 10.547, "beta": 108.9}, "sites": [["K", "4a", 0.0039, 0.0834, 0.0042], ["B", "4a", 0.0678, 0.3792, 0.9044], ["S", "4a", 0.1638, 0.3514, 0.6902], ["S", "4a", 0.3415, 0.0204, 0.3581], ["S", "4a", 0.3576, 0.4082, 0.1045], ["S", "4a", 0.4071, 0.2242, 0.4675], ["Cl", "4a", 0.0695, 0.1461, 0.6269], ["Cl", "4a", 0.1645, 0.246, 0.3521], ["Cl", "4a", 0.4298, 0.1751, 0.0608], ["Cl", "4a", 0.4723, 0.0465, 0.7881], ["O", "4a", 0.1126, 0.3986, 0.7859], ["O", "4a", 0.2183, 0.3608, 0.0199], ["O", "4a", 0.235, 0.0565, 0.2457], ["O", "4a", 0.2439, 0.2936, 0.7576], ["O", "4a", 0.2652, 0.0136, 0.9428], ["O", "4a", 0.2453, 0.39, 0.6153], ["O", "4a", 0.3407, 0.4155, 0.2343], ["O", "4a", 0.3687, 0.4652, 0.029], ["O", "4a", 0.4004, 0.1895, 0.5829], ["O", "4a", 0.4555, 0.1782, 0.3689], ["O", "4a", 0.4866, 0.064, 0.4475], ["O", "4a", 0.5045, 0.2835, 0.4829]], "relaxed_in": "r²SCAN", "starting_structure": "a calculated one from the Materials Project"}, "values": {"powder_d_pm_per_V": 0.22, "largest_d_with_pump_and_harmonic_polarised_alike_pm_per_V": 0.35, "light_polarised_for_that_d": "at θ = 75° from z and φ = 180° from x", "d_pm_per_V": {"d11": 0.29, "d33": 0.23, "d31": -0.15, "d32": 0.14, "d12": 0.1, "d13": -0.07}, "refractive_indices_for_light_polarised": {"at θ = 22° from z and φ = 180° from x": 1.463, "along b": 1.469, "at θ = 68° from z and φ = 0° from x": 1.511}, "miller_ratio_pm_per_V": 0.127}, "ground_state": {"method": "r²SCAN", "program": "dft", "energy_above_hull_meV_per_atom": 5, "magnetic_order": "none"}, "notes_on_the_results": {"notes": ["A polar vibration, at 8i cm⁻¹, is too near zero to tell whether the crystal would distort."]}, "run_times": {"this_property": ["r²SCAN DFPT Raman tensors and χ⁽²⁾ with their ground state (44 atoms, 2×2×2 k-mesh, 18-point k-mesh for the density and further k-points of its own for the field's response): 4.3 min on 16 vCPUs (Intel Xeon)."]}}